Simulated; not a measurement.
{"formula": "InRuO4", "space_group": "P2_1/c", "property": "barrier to an ion's migration", "of": {"ion": "O", "charge": -2, "mechanism": "vacancy", "path": "the easiest that leads in all three directions"}, "method": {"name": "r²SCAN in a supercell, on paths from nudged elastic bands in the learned potential PET-OMat", "program": "The DFT code, with UPET 0.3.1 and ASE 3.30 for the paths", "known_error": ""}, "notes": ["The barrier is the least energy, above the lowest form of one isolated vacancy, at which the hops that were found join into one network in three directions. The energy to make the vacancy, its binding to other defects, and zero-point motion are left out.", "The supercell has 96 atoms and repeats every 11.0 Å, with the crystal's lattice held. The vacancy is made by removing O²⁻, against a uniform background charge, so no polaron goes with it.", "The potential's own figures and the size corrections come from structures that the learned potential PET-OMat relaxed and DFT didn't. The potential was trained on PBE, and has no notion of charge.", "Each energy has its own size correction, for the strain between the defect and its periodic copies, which the potential finds in a cell of 288 atoms. By a sum over point charges, the charge's interaction with its copies makes the barrier too high by about 0.4 eV divided by the static permittivity, which wasn't calculated.", "An element's sites are numbered in the order in which the structure lists them.", "The search follows a limited number of forms and hops, and can miss a lower path.", "Fixed settings of the search for hops, unless a run says otherwise: BFGS relaxes the defect's forms to 0.015 eV/Å or for 150 steps, whichever comes first. Each hop is first relaxed halfway along, in up to 5 of the roomiest ways past the atoms in between. Only hops that may bear on a barrier, and a few more, get a band, by one of those ways. Another way gets one only if its middle lies below that band's top, so a lower way can be missed. A band starts with 5 to 9 images between its ends, and has springs of 1 eV/Å² and the improved tangent. FIRE moves it to 0.3 eV/Å or for 25 steps, and then, with its top image climbing and looser limits for the others, to 0.04 eV/Å or for 80 steps. A band that passes a resting place is split there. A top image that hasn't settled is then moved on its own, by BFGS. A hop is given up if its ends relax to other places, if over 0.12 eV/Å is left on its top image, or if an atom jumps over 2.2 Å between images. In a larger cell BFGS relaxes each form and saddle to 0.01 eV/Å or for 110 steps, with a saddle kept from moving along its unstable mode, or along its band if none is found. It counts as lost there if its fastest atom's distance to one of its 4 nearest neighbours changes by over 0.3 Å. Any band still running 120 minutes into the search is stopped, and so is any relaxation at 180 minutes.", "Fixed settings of the denser bands in PET-OMat: up to 12 hops that still have no saddle, and may decide the easiest path or the barrier that was asked for, get such bands from two starts, and keep the lower. Those have 7 to 35 images between their ends, whatever number the run has set, and springs of 5 eV/Å². FIRE moves them whole for up to 250 steps, and only then do their top images climb, by BFGS. They are given up 220 minutes into the search, and in this potential the search's other two limits on time are 180 minutes longer than usual.", "Fixed settings of DFT's correction of a hop: it takes up to 10 quasi-Newton steps, which start from the potential's force constants and move no atom over 0.2 Å. They end once the next is predicted to change the energy by under 0.02 eV, or 0.06 after the last that is allowed, and that change is added. A saddle whose first forces reach 0.15 eV/Å (rms) is also tested by a step off it, if any step is left.", "The remaining notes are on the crystal's structure and ground state.", "r²SCAN can choose the wrong magnetic order, or give one to a crystal that really has none."], "caution": "Some of these results are doubtful; see the notes after them.", "values": {"barrier_in_all_three_directions_eV": 1.78, "hops_calculated_in_DFT": [{"between": "O1 and O1", "length_Å": 3.08, "saddle_above_the_lowest_form_eV": 1.78}, {"between": "O1 and O1", "length_Å": 3.17, "saddle_above_the_lowest_form_eV": 2.14}], "energy_above_the_lowest_form_eV": {"O1": 0.0, "O2": 0.0}, "neighbours_of_the_moving_ion": {"at_the_limiting_saddle": "2 In at 1.96 to 2.07 Å and 4 O at 2.53 to 2.85 Å", "nearest_other_atom_there": "Ru at 2.95 Å", "nearest_In_there_had_they_not_moved": "1.72 to 2.15 Å", "nearest_In_when_it_is_on_its_lattice_site": "2 at 2.10 to 2.13 Å"}, "size_correction_in_the_barrier_eV": -0.03, "by_the_learned_potential_alone": {"barrier_in_all_three_directions_eV": 1.54, "energies_along_the_limiting_hop_without_size_correction_eV": [0.0, 0.27, 1.04, 1.57, 1.21, 0.34, 0.02], "limiting_hop_bows_by_Å": 0.3}}, "structure": {"cell": {"a": 5.678, "b": 4.74, "c": 5.579, "beta": 110.56}, "sites": [["In", "2a", 0, 0, 0], ["Ru", "2d", 0.5, 0, 0.5], ["O", "4e", 0.1721, 0.1656, 0.377], ["O", "4e", 0.3704, 0.7123, 0.679]], "relaxed_in": "r²SCAN", "starting_structure": "a calculated one from the Alexandria database"}, "ground_state": {"method": "r²SCAN", "program": "dft", "energy_above_hull_meV_per_atom": 5, "magnetic_order": "antiferromagnetic"}, "notes_on_the_results": {"notes": ["As the potential relaxes it, without DFT, the vacancy is lowest at O1. It is 0.13 eV higher at O2.", "The path also needs 3 other kinds of hop, with lower saddles, which this calculation left to the potential.", "The supercell's net moment is 0.0 μB with the vacancy at rest, and 0.0 at the saddle. Each was started from one pattern of spins, and other states of the spins or orbitals, which weren't searched, could shift the barrier.", "On the potential's vacancy and saddle, r²SCAN found forces of 0.34 eV/Å (rms). Relaxing them in r²SCAN moved atoms by up to 0.10 Å. That took 2 steps for the vacancy and 2 steps for the saddle.", "Of 20 candidate hops, the potential has a finished band for 10. With no correction for the cell's size, it has the limiting hop's top at 1.57 eV. The lowest hops that this calculation left to the potential are one from O1 to O2, of 2.72 Å, with its top at 0.64 eV; one from O1 to O2, of 2.78 Å, at 0.74 eV; one from O1 to O2, of 2.56 Å along ⟨1 2 −1⟩, at 0.97 eV. Those with no finished band include one from O1 to O2, of 3.08 Å, whose roughly relaxed middle lies at 1.81 eV.", "The easiest path, which crosses the crystal in the bc plane, takes 0.69 eV, by a calculation that rests partly on structures which only the potential relaxed.", "To the potential this lattice is squeezed, with a mean pressure of 5.8 GPa, which can shift its own values. PET-OMat takes no spins as input, and learned mostly from parallel ones.", "In the supercell the potential has 0.97 eV for the saddle that limits its own easiest path, and on the same structures, with no atom moved, a second potential, MACE-MPA-0, has 0.98 eV.", "The remaining notes are on the crystal's structure and ground state.", "Without a U, the gap in r²SCAN of a compound with moments on an open d shell can be several times too narrow.", "The ground state leaves out spin–orbit coupling, which is strong on Ru, and can change or remove the moments, and with them the order and any gap."]}, "run_times": {"this_property": ["The learned potential PET-OMat, relaxations and nudged elastic bands for a vacancy's hops, then single points of the smaller cell in MACE-MPA-0 (95 atoms, at least 10 paths, minima and saddles relaxed again with 287 atoms): 10 min on 16 vCPUs (AMD EPYC).", "The learned potential PET-OMat, finite-difference Hessian to precondition DFT's steps, 4 runs (95 atoms): 77 to 89 s each on 4 vCPUs (AMD EPYC), summing to 5.5 min.", "r²SCAN single point, 16 runs (95 atoms, 5 k-points, spin-polarised, charged cell): 26 to 50 s each on 16 vCPUs (AMD EPYC), summing to 9.8 min.", "Together these used 5.7 vCPU-hours."]}}